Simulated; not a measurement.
{"formula": "RbCl", "space_group": "Fm-3m", "property": "the optical frequencies, with the atoms that move in each", "method": {"name": "lattice dynamics at Γ, starting from the crystal as relaxed in revPBE+D3", "program": "our DFT code", "run_in": "revPBE+D3", "as_run": ["Our DFT code calculated the vibrations at Γ by perturbation theory in revPBE+D3, for the relaxed crystal."], "in_general": "The harmonic frequencies at the zone centre of the primitive cell are calculated in the ground state's own method and magnetic order, for a metal or an insulator. They leave out the longitudinal shift, anharmonicity and the rest of the zone, so they can't show that a crystal is stable. Against 15 or more crystals' measurements, r²SCAN's and HSE06's highest frequency was typically 2 or 3% off, more if soft. Our DFT code gives the force constants, or VASP the forces on displaced atoms, from which our own scripts take them. The scripts impose the crystal's symmetry and the acoustic sum rule, and find the modes."}, "notes": ["Our DFT code calculated the vibrations at Γ by perturbation theory in revPBE+D3, for the relaxed crystal."], "structure": {"cell": {"a": 6.666}, "sites": [["Rb", "4a", 0, 0, 0], ["Cl", "4b", 0.5, 0.5, 0.5]], "relaxed_in": "revPBE+D3", "starting_structure": "a measured one from the Crystallography Open Database"}, "values": {"lowest_optical_vibration_at_Γ_in_cm⁻¹": 109, "highest_vibration_at_Γ_without_the_longitudinal_shift_in_cm⁻¹": 109}, "notes_on_the_results": {"notes": ["Optical vibrations at Γ in cm⁻¹: 109 (×3). Its kinetic energy is 71% Cl and 29% Rb. In a polar crystal these are the transverse frequencies.", "Each element's frequency in cm⁻¹, if one of its atoms moved in every primitive cell, all in step, with the other atoms held, as a root mean square over sites and directions: Rb 59 and Cl 92. The root mean square of all the frequencies at Γ, with the three acoustic ones as zero, is 77 cm⁻¹."]}, "run_times": {"this_calculation": ["Our DFT code, revPBE+D3 DFPT Γ-point phonons with their ground state (2 atoms, 5×5×5 k-mesh): 2 s on 4 vCPUs (Intel Xeon)."]}}